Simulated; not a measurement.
{"formula": "K4Y3InS8", "space_group": "R-3m", "property": "refractive index and optical absorption", "method": {"name": "r²SCAN+rVV10 by independent particles, moved to HSE06's gap, without excitons, local fields, phonons or spin–orbit coupling", "program": "dft", "known_error": "In our tests on 54 crystals with direct gaps over 1.2 eV, it missed the refractive index measured below the gap by 3% on average, while Abbe numbers were about a quarter too high, and absorption near the edge was often only half the measured."}, "notes": ["The onsets share the error of HSE06's gap. In our tests on 150 semiconductors to which it gave 1 to 4 eV, HSE06 missed the measured gap by 0.3 eV on average, and was up to about 1 eV too narrow in ionic ones.", "The remaining notes are on the crystal's structure and ground state.", "The gap in r²SCAN+rVV10 is typically 20 to 30% too narrow, by our tests."], "values": {"refractive_index_at_long_wavelengths": 2.2, "electronic_permittivity": 4.83, "refractive_index_at_589_nm": 2.33, "refractive_index_at_589_nm_by_polarisation": {"across c": 2.38, "along c": 2.21}, "birefringence_at_long_wavelengths": 0.117, "birefringence_at_589_nm": 0.174, "abbe_number": null, "onset_of_direct_absorption_at_1_per_μm_eV": 2.48, "onset_above_band_gap_eV": 0.18, "onset_of_direct_absorption_at_10_per_μm_eV": 3.74, "direct_absorption_at_589_nm_per_μm": 0, "efficiency_of_an_ideal_solar_cell_0.5_μm_thick_by_direct_absorption_percent": 12.1}, "structure": {"cell": {"a": 7.981, "c": 21.827}, "sites": [["K", "3a", 0, 0, 0], ["K", "9e", 0.5, 0, 0], ["Y", "9d", 0.5, 0, 0.5], ["In", "3b", 0, 0, 0.5], ["S", "6c", 0, 0, 0.2349], ["S", "18h", 0.1633, 0.8367, 0.5676]], "relaxed_in": "r²SCAN+rVV10", "starting_structure": "a calculated one from the Alexandria database"}, "ground_state": {"method": "r²SCAN+rVV10", "program": "dft", "energy_above_hull_meV_per_atom": 23, "magnetic_order": "none"}, "notes_on_the_results": {"notes": ["Every transition is moved up by 0.56 eV, which makes the least direct gap 2.30 eV, as in HSE06. That is also its band gap. The calculated cell is nearly 4 copies of a smaller one, whose bands it folds together, so the least direct gap here may be an indirect gap of that smaller cell.", "The transition across r²SCAN+rVV10's least direct gap, at Γ in this cell's folded zone, is weak: its Kane energy 2|p|²/m is 0.82 eV, as a mean over polarisations (1.2 across c and 0.00 along c). That is summed over the 2 transitions within about 0.03 eV of the lowest. The first transition at that point whose mean Kane energy is 1 eV or more lies 1.09 eV higher.", "Some polarisation reaches 1 per μm at 2.38 eV, and at 2.75 eV all of them do, a spread of 0.37 eV. By axis, it is first reached at 2.38 eV across c and 2.75 eV along c.", "Up to 9 eV, the mean ε₂, smoothed by 0.1 eV, has peaks of 4.7 at 5.3 eV and 8.0 at 7.6 eV.", "The mean index rises by 0.1174 from 656 to 486 nm, for an Abbe number of 11.3, which doesn't count, since the crystal absorbs at or near those wavelengths.", "Sunlight (AM1.5G) offers 9.0 mA/cm² above the band gap of 2.30 eV, of which a film 500 nm thick on a mirror, with no reflection at its front, absorbs 6.6. With only the radiative loss of a perfect absorber with that gap, a film's efficiency would be 12.1%."]}, "run_times": {"this_property": ["HSE06 single point with band energies (16 atoms, 3×3×3 k-mesh, bands at 3 k-points): 45 s on 16 vCPUs (AMD EPYC).", "r²SCAN+rVV10 single point with independent-particle optics (16 atoms, 50 k-points, 154 bands, k·p interpolation between the k-points): 51 s on 4 vCPUs (Intel Xeon).", "r²SCAN+rVV10 single point with independent-particle optics (16 atoms, 50 k-points, 1 k-point for the optics, 44 empty bands): 26 s on 4 vCPUs (Intel Xeon).", "Together these used 17 vCPU-minutes."]}}